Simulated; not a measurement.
{"formula": "Co2FeGa", "space_group": "Fm-3m", "property": "relaxed structure and ground state", "method": {"name": "r²SCANh", "program": "dft", "in_general": "The crystal is relaxed with density functional theory in a plane-wave PAW code, using r²SCANh, a hybrid of r²SCAN with a tenth of exact exchange, with spin. DFT starts from a learned potential's guess (PET-MAD or PET-OMat) where that lies near the starting structure, and from the starting structure too where the guess goes far. A few collinear magnetic orders are tried wherever a moment survives, and the relaxation keeps the starting symmetry unless such an order lowers it. All this is at 0 K, for perfectly ordered crystals, without zero-point energy, spin–orbit coupling, a Hubbard U or long-range dispersion forces. Here r²SCAN relaxes each crystal first and searches its magnetic orders. r²SCANh then relaxes it again on a coarser k-mesh, and its energy is corrected to the usual mesh by the change that r²SCAN shows between the two. That leaves an error of about 2 meV per atom in an insulator, and up to 20 in a metal. Where both functionals give a crystal no moments and a gap of over 0.15 eV, and r²SCAN shows that the coarser mesh displaces its structure, that is corrected in the same way.", "caveats": ["In a magnetic alloy or element, r²SCANh has several states of the d orbitals, and one of lower symmetry may lie below this one. In our tests in HSE06 one did in four of eight such metals, by 0.04 to 0.21 eV per atom. Opposed spins can themselves lower the symmetry and reach such a state, so the difference between the two orders may be off by as much.", "The hcp Co that was compared keeps the crystal's symmetry. In our tests in HSE06, a state of its d orbitals with lower symmetry lay up to 0.11 eV per atom below that, though still above fcc Co."]}, "notes": ["In a magnetic alloy or element, r²SCANh has several states of the d orbitals, and one of lower symmetry may lie below this one. In our tests in HSE06 one did in four of eight such metals, by 0.04 to 0.21 eV per atom. Opposed spins can themselves lower the symmetry and reach such a state, so the difference between the two orders may be off by as much.", "r²SCANh began from r²SCAN's result, and ran on a coarser k-mesh. Its energy is corrected to the usual mesh by the change that r²SCAN shows between the two, which in a metal leaves it uncertain by 5 to 20 meV per atom.", "The hcp Co that was compared keeps the crystal's symmetry. In our tests in HSE06, a state of its d orbitals with lower symmetry lay up to 0.11 eV per atom below that, though still above fcc Co."], "values": {"volume_Å3_per_atom": 11.44, "density_g_per_cm3": 8.84, "formation_energy_eV_per_atom": -0.242, "band_gap_eV": 0.0, "magnetic_order": "ferromagnetic", "net_spin_moment_μB_per_formula_unit": 5.38, "largest_atomic_spin_moment_μB": 3.12}, "structure": {"cell": {"a": 5.677}, "sites": [["Co", "8c", 0.25, 0.25, 0.25], ["Fe", "4a", 0, 0, 0], ["Ga", "4b", 0.5, 0.5, 0.5]], "relaxed_in": "r²SCANh", "starting_structure": "a measured one from the Crystallography Open Database", "before_relaxation": {"space_group": "Fm-3m", "cell": {"a": 5.737}, "sites": [["Co", "8c", 0.25, 0.25, 0.25], ["Fe", "4a", 0, 0, 0], ["Ga", "4b", 0.5, 0.5, 0.5]]}}, "measured": ["Measured at an unlisted temperature: a = 5.737 Å (Buschow et al., Journal of Magnetism and Magnetic Materials 38, 1, 1983; COD 1524168). The relaxed volume is 3.1% smaller."], "notes_on_the_results": {"notes": ["Relaxed Co₂FeGa: space group Fm-3m, 4 atoms in the primitive cell, 11.44 Å³ per atom, 8.84 g/cm³", "Neighbours: Co has 4 Fe at 2.46 Å, 4 Ga at 2.46 Å and 6 Co at 2.84 Å. Fe has 8 Co at 2.46 Å and 6 Ga at 2.84 Å. Ga has 8 Co at 2.46 Å and 6 Fe at 2.84 Å.", "Formation energy: −0.242 eV per atom, from ferromagnetic fcc Co (space group Fm-3m; r²SCANh puts this form 136 meV per atom lower than hcp Co), ferromagnetic bcc Fe (space group Im-3m) and α-Ga (space group Cmce).", "Magnetism: ferromagnetic, with a net moment of 5.38 μB per formula unit (μ₀M = 1.370 T). The moments within atomic spheres, whose radii are about 0.4 of each atom's shortest bond and so grow with it, are Co 1.44, Fe 3.12, Ga −0.09 μB. r²SCAN searched the magnetic orders from nine collinear starts, and its best with opposed spins was then relaxed in r²SCANh too. In r²SCANh that lies 94 meV per Co or Fe atom above parallel spins, give or take 27 on these k-meshes. In r²SCAN itself, the best order with opposed spins lies 150 meV per Co or Fe atom above parallel spins.", "r²SCAN had relaxed the crystal to 11.40 Å³ per atom.", "Band gap (r²SCANh): none, so it is a metal."]}, "run_times": {"this_calculation": ["r²SCAN single point, 15 runs: from 3 s (4 atoms, 9×9×9 k-mesh, light settings) to 39 s (16 atoms, 216 k-points, spin-polarised, light settings) on 4 vCPUs, summing to 3.3 min.", "r²SCAN relaxation, 5 runs (spin-polarised): from 8 s (4 atoms, 9×9×9 k-mesh, 4 steps) to 18 s (8 atoms, 392 k-points, 6 steps) on 4 vCPUs, summing to 70 s.", "r²SCAN relaxation (16 atoms, 210 k-points, spin-polarised, 7 steps): 5 s on one H100 GPU.", "r²SCAN single point, 3 runs (spin-polarised, light settings): from 15 s (4 atoms, 9×9×9 k-mesh) to 1.9 min (8 atoms, 432 k-points) on 4 vCPUs, summing to 2.8 min.", "r²SCANh single point, 6 runs (spin-polarised): from 45 s (4 atoms, 8×8×8 k-mesh) to 5.4 min (8 atoms, 256 k-points) on 16 vCPUs (Intel Xeon), summing to 12 min.", "r²SCANh relaxation, 2 runs (spin-polarised): 2.8 min (4 atoms, 8×8×8 k-mesh, 4 steps) and 14 min (8 atoms, 256 k-points, 6 steps) on 16 vCPUs (Intel Xeon).", "Together these used 8.1 vCPU-hours and 5 s of an H100."]}}